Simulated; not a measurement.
{"formula": "ZrRu", "space_group": "Pm-3m", "property": "relaxed structure and ground state", "method": {"name": "vdW-DF-cx", "program": "VASP 6.6.1", "in_general": "The crystal is relaxed with density functional theory in VASP, a plane-wave PAW code, using vdW-DF-cx, a nonlocal van der Waals functional, with spin. DFT starts from a learned potential's guess (PET-MAD or PET-OMat) where that lies near the starting structure, and from the starting structure too where the guess goes far. A few collinear magnetic orders are tried wherever a moment survives, and the relaxation keeps the starting symmetry unless such an order lowers it. All this is at 0 K, for perfectly ordered crystals, without zero-point energy, spin–orbit coupling or a Hubbard U. VASP gives the energies, forces and stresses, and our own optimiser moves the atoms and the cell, with the stress corrected for the finite cutoff."}, "structure": {"cell": {"a": 3.237}, "sites": [["Zr", "1a", 0, 0, 0], ["Ru", "1b", 0.5, 0.5, 0.5]], "relaxed_in": "vdW-DF-cx", "starting_structure": "a measured one from the Crystallography Open Database", "before_relaxation": {"space_group": "Pm-3m", "cell": {"a": 3.25}, "sites": [["Zr", "1a", 0, 0, 0], ["Ru", "1b", 0.5, 0.5, 0.5]]}}, "values": {"volume_Å3_per_atom": 16.96, "density_g_per_cm3": 9.41, "formation_energy_eV_per_atom": -0.653, "band_gap_eV": 0.0, "magnetic_order": "none"}, "measured": ["Measured at an unlisted temperature: a = 3.250 Å (Zeitschrift für Metallkunde 54, 455, 1963; COD 1539013). The relaxed volume is 1.2% smaller."], "notes_on_the_results": {"notes": ["Relaxed ZrRu: space group Pm-3m, 2 atoms in the primitive cell, 16.96 Å³ per atom, 9.41 g/cm³", "Neighbours: Zr has 8 Ru at 2.80 Å and 6 Zr at 3.24 Å. Ru has 8 Zr at 2.80 Å and 6 Ru at 3.24 Å.", "Formation energy: −0.653 eV per atom, from hcp Zr (space group P6_3/mmc) and hcp Ru (space group P6_3/mmc).", "Magnetism: no moments. No lower state came from starting with parallel spins.", "Band gap (vdW-DF-cx): none, so it is a metal. Its electrons could fill whole bands, but these overlap the next by at least 1.57 eV. The density of states at the Fermi level, averaged over about 0.1 eV, is 0.28 per eV per atom."]}, "run_times": {"this_calculation": ["VASP, vdW-DF-cx single point, 3 runs (2 atoms, light settings): from 13 s (1,372 k-points) to 21 s (1,372 k-points, spin-polarised) on 16 vCPUs (AMD EPYC), summing to 51 s.", "The learned potential PET-OMat, finite-difference Hessian to precondition DFT's relaxation, 2 runs (2 atoms): 8 s each on 4 vCPUs (AMD EPYC).", "VASP, vdW-DF-cx relaxation, 2 runs (2 atoms, 3 steps): 40 s (1,372 k-points) and 53 s (3,456 k-points) on 16 vCPUs (AMD EPYC).", "VASP, vdW-DF-cx single point with band energies (2 atoms, 1,372 k-points, bands at 140 k-points): 27 s on 16 vCPUs (Intel Xeon).", "Together these used 47 vCPU-minutes."]}}